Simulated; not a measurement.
{"formula": "KH2Br", "space_group": "Pmmn", "property": "spin–orbit splittings at the band edges", "method": {"name": "r²SCAN with spin–orbit coupling", "program": "dft", "known_error": "In our tests on 11 semiconductors with no atom heavier than tellurium, r²SCAN's split-off energies were typically 5% under the measured ones (in Carrier and Wei, arXiv:cond-mat/0403409), while its gaps are usually too narrow, and its spin splittings have had only one test against measurement (Sakano et al., arXiv:1205.3005)."}, "notes": ["The bands, and so the gap, were made self-consistent with spin–orbit coupling, with no atom moved.", "The crystal has an inversion, which with time reversal keeps every level twofold, so no band's spins are split.", "Coordinates of k are in the reciprocal axes of the conventional cell.", "The remaining notes are on the crystal's structure and ground state.", "The gap in r²SCAN+rVV10 is typically 20 to 30% too narrow, by our tests."], "structure": {"origin_choice": 2, "cell": {"a": 4.508, "b": 4.659, "c": 8.643}, "sites": [["K", "2a", 0.25, 0.25, 0.1898], ["H", "4e", 0.25, 0.6699, 0.5321], ["Br", "2a", 0.25, 0.25, 0.814]], "relaxed_in": "r²SCAN+rVV10", "starting_structure": "a calculated one from the Open Quantum Materials Database"}, "values": {"r²SCAN_gap_without_the_coupling_eV": 5.63, "r²SCAN_gap_with_the_coupling_eV": 5.5, "valence_top_at": "zone-boundary point k = (0, 0, 0.5)", "conduction_bottom_at": "zone-boundary point k = (0, 0, 0.5)", "valence_spin_splitting_meV": 0, "valence_spin_splitting_coefficient_α_eV_Å": 0, "conduction_spin_splitting_meV": 0, "conduction_spin_splitting_coefficient_α_eV_Å": 0}, "ground_state": {"method": "r²SCAN+rVV10", "program": "dft", "energy_above_hull_meV_per_atom": 38, "magnetic_order": "none"}, "notes_on_the_results": {"notes": ["Without the coupling, neither edge is a threefold level that lies clear of the other bands, so no split-off energy is given.", "The remaining notes are on the crystal's structure and ground state.", "The crystal's relaxation began in space group P2_1/m with 8 atoms in the primitive cell, and ended within 0.03 Å of the higher symmetry of space group Pmmn."]}, "run_times": {"this_property": ["r²SCAN single point, 2 runs (8 atoms): 5 s (48 k-points) and 12 s (192 k-points) on 4 vCPUs (Intel Xeon).", "r²SCAN single point with band energies, 2 runs (8 atoms, 48 k-points): 7 s (bands at 21 k-points) and 11 s (bands at 124 k-points) on 4 vCPUs (Intel Xeon).", "r²SCAN+SOC single point with band energies (8 atoms, 48 k-points, with a search for the band edges over many further k-points): 11 s on 16 vCPUs (Intel Xeon).", "Together these used 5.3 vCPU-minutes."]}}